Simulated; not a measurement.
{"formula": "La2Pd4AuZn3", "space_group": "P-4m2", "property": "optical response and colour of a metal", "method": {"name": "r²SCAN", "program": "dft", "known_error": "In our tests on 21 metals, its reflectance near 633 nm missed the measured one by 4 percentage points in the median, but by 19 to 28 in copper, TiN and AuAl₂, and in an earlier test by 38 in VN."}, "notes": ["The spectrum is that of independent particles, without local fields or spin–orbit coupling. The free electrons' damping isn't calculated, but taken as 0.1 eV. The transitions between bands are smeared by 0.1 eV, and their lifetimes, which would smooth peaks and dips, are left out.", "A reflectance is a flat surface's at normal incidence, and the colour is that of its mirror reflection in daylight. They and ε are means over polarisations. The film is free-standing and has that mean ε, and the sunlight is AM1.5G. The sphere is far smaller than the wavelength, and a value for a range is a mean over photon energy. The dip is the lowest clear local minimum from 390 to 750 nm, and its place is only rough.", "r²SCAN misplaces the f levels of La, so the transitions from or to them are unreliable.", "The lowest plasmon is taken as the first energy at which ε₁ rises through zero with an ε₂ under 2, or under 5 if that zero is sharp. The strongest peak of energy loss can lie far higher. Over 8 eV ε₁ often grazes zero, so the plasmon can be many eV wide, and another zero could have counted. Its energy hasn't been tested against measurement."], "values": {"unscreened_plasma_energy_of_free_electrons_eV": 4.21, "polarisation_of_plasmon_and_onset": "none, as they are those of the mean ε", "lowest_plasmon_eV": 10.37, "interband_onset_eV": null, "reflectance_percent": {"450 nm": 48, "550 nm": 47, "633 nm": 60, "650 nm": 62}, "permittivity_at_633_nm": {"ε1": -7.0, "ε2": 12}, "dip_in_reflectance": {"wavelength_nm": 550, "reflectance_percent": 47}, "interband_ε2": {"0.5 eV": 61, "0.75 eV": 63, "1 eV": 45, "1.25 eV": 26, "1.5 eV": 19, "2 eV": 11, "3 eV": 11, "5 eV": 4.6}, "plasmonic_quality_−ε1/ε2_at_633_nm": 0.58, "colour_CIELAB": {"L*": 76, "a*": 6, "b*": 2, "C*": 6}, "sunlight_absorbed_by_an_opaque_piece_percent": 37, "daylight_through_a_10_nm_film_percent": 34, "width_of_hyperbolic_range_eV": 0.0, "absorption_of_a_small_sphere_in_water_um2_per_um3": {"400 to 700 nm": 21, "700 to 1350 nm": 5.2}, "mean_interband_ε2_from_800_to_2500_nm": 43}, "structure": {"cell": {"a": 4.197, "c": 11.13}, "sites": [["La", "2g", 0, 0.5, 0.2508], ["Pd", "1a", 0, 0, 0], ["Pd", "1b", 0.5, 0.5, 0], ["Pd", "2g", 0, 0.5, 0.6535], ["Au", "1c", 0.5, 0.5, 0.5], ["Zn", "1d", 0, 0, 0.5], ["Zn", "2g", 0, 0.5, 0.8762]], "relaxed_in": "r²SCAN", "starting_structure": "a calculated one from the Alexandria database"}, "ground_state": {"method": "r²SCAN", "program": "dft", "energy_above_hull_meV_per_atom": 80, "magnetic_order": "none"}, "notes_on_the_results": {"notes": ["With the transitions between bands, the lowest plasmon lies at 10.37 eV, where the mean ε₁ rises through zero and ε₂, with the free electrons' part, is 1.7.", "The mean ε₂ of the transitions between bands is already over 1 at 0.3 eV, the lowest energy that is looked at, so no onset is given. A clear window, in which it stays under 1 just above the plasmon, is looked for only where the plasmon lies under 5 eV.", "At 633 nm, depending on the polarisation, it reflects 60% across c and 62% along c, a contrast of 2 points.", "The absorption of a small sphere of it in water has no strong, clear peak between 0.5 and 5 eV, but rises to 103 μm² per μm³ by 5 eV. The sphere's plasmon needs ε₁ near −3.5 and a small ε₂.", "From 2.40 eV to 3.52 eV, ε₁ is negative for one polarisation and positive for another. But to count as hyperbolic it has to be larger in size than ε₂ in both, and no such range is 0.05 eV wide. Within that stretch it comes nearest at 3.04 eV, where ε is −2.5 + 11i across c and 1.7 + 10i along c."]}, "run_times": {"this_property": ["r²SCAN single point with independent-particle optics (10 atoms, 288 k-points, 179 bands, k·p interpolation between the k-points): 4.8 min on 4 vCPUs (Intel Xeon)."]}}